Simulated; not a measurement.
{"formula": "NiTiF6", "space_group": "Fm-3m", "property": "lattice thermal conductivity", "of": {"temperature_K": 300}, "method": {"name": "harmonic phonons by finite displacements in r²SCAN+U", "program": "Our DFT code for the forces and phonopy 4.13 for the interpolation, with our own scripts for the force constants and sums", "known_error": "In our tests of r²SCAN, 11 of 136 crystals with a measured structure had an imaginary mode, and in 7 crystals whose lowest mode was at 20i to 73i cm⁻¹, VASP's lay within 9 cm⁻¹ of it."}, "notes": ["Its magnetic state has less symmetry than its space group, as has any distortion that comes with it, which can split modes, and where it makes two kinds of one named point, the softer is listed.", "The remaining notes are on the crystal's structure and ground state.", "In our tests on five chlorides and bromides, the gap in r²SCAN with a U was up to 1.5 eV too narrow. We have tested no fluoride, whose gap may be several eV too narrow.", "r²SCAN+U can choose the wrong magnetic order, or give one to a crystal that really has none."], "caution": "Some of these results are doubtful; see the notes after them.", "values": {"conductivity_W_per_m_K": null}, "structure": {"cell": {"a": 7.72}, "sites": [["Ni", "4a", 0, 0, 0], ["Ti", "4b", 0.5, 0.5, 0.5], ["F", "24e", 0.2578, 0, 0]], "relaxed_in": "r²SCAN+U (U = 2.4 eV on Ni and 1.4 eV on Ti)", "starting_structure": "a calculated one from the Alexandria database"}, "ground_state": {"method": "r²SCAN+U", "program": "our DFT code", "energy_above_hull_meV_per_atom": 11, "magnetic_order": "antiferromagnetic"}, "notes_on_the_results": {"notes": ["No conductivity was calculated, since the Boltzmann equation needs every phonon to be real.", "There are imaginary modes at 2 of the 4 wavevectors that were calculated. The lowest calculated mode is 49i cm⁻¹ at Γ. It has 100% of its kinetic energy on F. F moves furthest. So the crystal would distort at 0 K, unless zero-point motion prevents it. Heat can make such a structure stable, which harmonic phonons can't show.", "The remaining notes are on the crystal's structure and ground state.", "The crystal lies 11 meV per atom above another structure of this formula, one from our own calculations in space group R-3."]}, "run_times": {"this_property": ["Our DFT code, r²SCAN+U single point (16 atoms, 64 k-points, spin-polarised): 22 s on 4 vCPUs (Intel Xeon).", "Our DFT code, r²SCAN+U single point, 27 runs (spin-polarised): from 15 s (16 atoms, 64 k-points) to 77 s (32 atoms, 32 k-points) on 16 vCPUs (Intel Xeon), summing to 17 min.", "Our DFT code, PBEsol+U single point, 2 runs (16 atoms, spin-polarised): 10 s (49 k-points) and 31 s (196 k-points) on 4 vCPUs (Intel Xeon).", "Our DFT code, PBEsol+U relaxation (16 atoms, 49 k-points, spin-polarised, 5 steps): 18 s on 4 vCPUs (Intel Xeon).", "Our DFT code, PBEsol+U single point with band energies (16 atoms, 196 k-points, bands at 36 k-points, spin-polarised): 15 s on 16 vCPUs (Intel Xeon).", "Our DFT code, PBEsol+U single point with band energies (16 atoms, 196 k-points, bands at 8 k-points, spin-polarised): 28 s on 4 vCPUs (Intel Xeon).", "Our DFT code, PBEsol+U DFPT permittivity and Born charges with their ground state (16 atoms, 49 k-points, further k-points of its own for the field's response, spin-polarised): 32 s on 16 vCPUs (Intel Xeon).", "phonopy, phonon spectrum and thermal properties from given force constants (8 atoms): 4 s on 4 vCPUs (AMD EPYC).", "phonopy, phonon density of states from given force constants (8 atoms): 3 s on 4 vCPUs (AMD EPYC).", "Together these used 5.0 vCPU-hours."]}}